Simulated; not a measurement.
{"formula": "ZnS", "space_group": "R3m", "property": "orbital make-up of the electronic states", "method": {"name": "r²SCAN, with Löwdin's projections of the states", "program": "our DFT code", "known_error": "In our tests on 61 crystals, our DFT code and VASP agreed within 0.05 eV on a centre and 1 point on a share nine times in ten, but another choice of orbitals often changes a share by 10 to 60% of itself, and typically moves a centre by 0.1 eV, or by 0.3 for an early metal's d and 0.7 for a metal's p."}, "notes": ["Our DFT code projects the states on free atoms' orbitals, made orthogonal by Löwdin's method, and our own script averages over energy, so counts and shares are approximate.", "A shell's centre is the mean energy of the middle 80% of its filled states, over all its element's atoms, and its marks are the means around their 10% and 90% points. Its count includes its share of the bonds, so a formally empty shell has one too.", "In our tests against measurement (in arXiv:1505.05245 and arXiv:2007.11150), r²SCAN put the d states of Zn and Cd 1.6 to 3.2 eV too high.", "Energies are from the valence-band top, and states are counted down to −17 eV. A shell may have gaps between its marks, so its centre is a mean and needn't be a level. Weight in a distant band can pull a mark far out, and the centre too.", "The shares of the highest filled and the lowest empty state are means over any states that are degenerate with them. Those within 0.3 eV can differ, since a flatter band nearby can outweigh that state.", "The remaining notes are on the crystal's structure and ground state.", "A crystal with this formula and space group has been made, but this one began from another, predicted structure, and needn't have the same arrangement of atoms.", "The gap in r²SCAN is typically 20 to 30% too narrow, by our tests."], "caution": "Some of these results are doubtful; see the notes after them.", "structure": {"cell": {"a": 3.808, "c": 28.07}, "sites": [["Zn", "3a", 0, 0, 0], ["Zn", "3a", 0, 0, 0.2223], ["Zn", "3a", 0, 0, 0.4446], ["S", "3a", 0, 0, 0.0833], ["S", "3a", 0, 0, 0.3054], ["S", "3a", 0, 0, 0.5278]], "relaxed_in": "r²SCAN", "starting_structure": "a calculated one from the Materials Project"}, "values": {"filled_shells": {"Zn 3d": {"electrons_per_atom": 10.0, "centre_eV": -6.14, "lower_mark_eV": -6.5, "upper_mark_eV": -5.2}, "S 3p": {"electrons_per_atom": 5.2, "centre_eV": -2.63, "lower_mark_eV": -5.8, "upper_mark_eV": -0.9}}, "shares_within_0.3_eV_of_the_valence_band_top_percent": {"S 3p": 88, "Zn 3d": 10, "the rest": 2}, "shares_within_0.3_eV_of_the_conduction_band_bottom_percent": {"S 3p": 5, "the rest": 95}, "shares_of_the_highest_filled_state_percent": {"S 3p": 89, "Zn 3d": 10, "the rest": 1}, "shares_of_the_lowest_empty_state_percent": {"the rest": 100}}, "ground_state": {"method": "r²SCAN", "program": "our DFT code", "energy_above_hull_meV_per_atom": 0, "magnetic_order": "none"}, "notes_on_the_results": {"notes": ["The rest of the states lies in shells that aren't named, such as most elements' outer s, or in no orbital, as between the atoms. At the conduction-band bottom it is so large that the named shells are a poor description. Most metals' empty p shells aren't projected on, so their neighbours' counts and shares take in part of that weight."]}, "run_times": {"this_property": ["Our DFT code, r²SCAN single point with density of states (6 atoms, 8×8×8 k-mesh, 17×17×17 k-mesh for the density of states): 20 s on 16 vCPUs (Intel Xeon)."]}}